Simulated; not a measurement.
{"formula": "CaFe4Sb12", "space_group": "Im-3", "property": "sound speeds, the Debye temperature, and rough estimates of the thermal conductivity", "method": {"name": "Christoffel's equation for sound, starting from the crystal as relaxed in rev-vdW-DF2", "program": "VASP 6.6.1", "run_in": "rev-vdW-DF2", "by_quantity": ["Debye temperature, longitudinal speed of sound, transverse speed of sound: rev-vdW-DF2, from the elastic constants"], "in_general": "The elastic constants, from strained cells in the ground state's own method, give the speeds and the Debye temperature. Cahill's model gives the conductivity of a glass, and Slack's formula a rough one for the crystal, with no scattering calculated and the anharmonicity guessed from Poisson's ratio. In our test on 51 measured crystals, with r²SCAN's elastic constants, Slack's was typically off by a factor of 2.6, either way. The ground state's own program gives the stresses. Our own scripts fit the elastic constants to them, and apply the published formulas."}, "values": {"longitudinal_sound_speed_of_a_polycrystal_in_km/s": 4.5, "shear_sound_speed_of_a_polycrystal_in_km/s": 2.57, "Debye_mean_of_the_sound_speeds_in_km/s": 2.83, "highest_sound_speed_in_any_direction_in_km/s": 4.93, "lowest_sound_speed_in_any_direction_in_km/s": 2.27, "acoustic_impedance_of_a_polycrystal_in_MRayl": 33.5, "Debye_temperature_from_the_elastic_constants_in_K": 298, "least_lattice_thermal_conductivity_at_300_K_by_Cahill's_model_in_W/(m_K)": 0.63, "lattice_thermal_conductivity_at_300_K_by_Slack's_formula_in_W/(m_K)": null}, "structure": {"cell": {"a": 9.161}, "sites": [["Ca", "2a", 0, 0, 0], ["Fe", "8c", 0.25, 0.25, 0.25], ["Sb", "24g", 0, 0.1615, 0.3341]], "relaxed_in": "rev-vdW-DF2", "starting_structure": "a calculated one from the Materials Project"}, "notes_on_the_results": {"notes": ["Sound, from the elastic constants by VASP's rev-vdW-DF2: in a polycrystal 4.50 km/s lengthwise and 2.57 in shear, from a bulk modulus of 85.3 GPa, a shear modulus of 49.4 GPa and a density of 7.45 g/cm³. Its acoustic impedance is 33.5 MRayl.", "The three waves' speeds in km/s are 4.93, 2.27 and 2.27 along a. Over all directions they range from 2.27 to 4.93.", "Debye temperature: 298 K, from a mean speed of 2.83 km/s, which is over the single crystal's directions and weights the slowest waves most.", "Cahill's model gives 0.63 W/(m K) at 300 K for the conductivity that its lattice would have as a glass, which is roughly the least that it could have.", "In rev-vdW-DF2 it is a metal, whose electrons carry and scatter heat, so Slack's estimate is left out."]}, "run_times": {"this_calculation": ["The learned potential PET-OMat, finite-difference Hessian to precondition DFT's relaxation, 3 runs (17 atoms): 8 to 9 s each on 4 vCPUs (Intel Xeon), summing to 26 s.", "VASP, rev-vdW-DF2 relaxation in a fixed cell for the elastic constants, 3 runs (17 atoms, 8×8×8 k-mesh, spin-polarised): from 18 min (2 steps) to 3.7 h (4 steps) on 32 vCPUs, summing to 7.7 h.", "Together these used 245 vCPU-hours."]}}